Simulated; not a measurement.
{"title": "A matched pair for the selective deposition of Ru: Ru(EtCp)₂, with BuPO₃H₂ as the inhibitor, on H-terminated Si and on SiOCH", "precursor": "Ru(EtCp)₂ [bis(ethylcyclopentadienyl)ruthenium]", "inhibitor": "BuPO₃H₂ [butylphosphonic acid]", "co-reactant": "H₂ [hydrogen]", "series": ["Selective deposition: Ru(EtCp)₂ [bis(ethylcyclopentadienyl)ruthenium], after BuPO₃H₂ [butylphosphonic acid], on two surfaces. The first is each member in turn, and the second is methylated amorphous SiO₂ (a model of SiOCH), with 2.8 Si–CH₃ and 1.4 OH per nm²", "Selective deposition: Ru(EtCp)₂ [bis(ethylcyclopentadienyl)ruthenium], after each inhibitor, on two surfaces. The first is Si(100)-(2×1), with one H on each dimer atom, and the second is methylated amorphous SiO₂ (a model of SiOCH), with 2.8 Si–CH₃ and 1.4 OH per nm²"], "method": "Plane-wave PAW DFT, on periodic slabs. Learned potentials quenched any glass and proposed the poses and paths, and r²SCAN+rVV10 refined the lowest, so it gives the structures, bond lengths and charges. The other functionals' energies are single points on those structures, with hybrids only where the slab has a gap. A lower pose or path may exist, and only a few sorts of first reaction were searched. On a layer those were up to three sorts at what is left of the surface, and one attack on the inhibitor.", "known_errors": "Such calculations failed our test of whether they predict a measured selectivity. A kinetic rule, which we fixed beforehand, turned their energies into a call of growth on one surface, on the other, or with no selectivity. It was right for 22 of 50 published cases (44%), where always saying “no selectivity” is right for 25. Of the 25 selective cases it got 6 and had 3 backwards, and it called 9 of the other 25 selective. Where all the functionals agreed it was right for 19 of 38. On 24 further cases it got 11, as does that same guess. This tests the slabs, the energies and that rule together, and says nothing of any one energy's accuracy. The simpler comparisons of rates that are given here weren't tested themselves, and neither they nor the methods' agreement should be read as a forecast of whether or where a film grows. Each surface is one small, ideal patch, which is taken to stay as it is. A rate is that of the most reactive site that was found, however scarce, so a face with few such sites can seem as reactive as one with many. Steps, grain boundaries, dirt, later reactions, the precursor's decomposition in the gas and the growth of nuclei are left out, so a ratio of first steps' rates isn't a film's selectivity. This method's transition states missed our check against measurements: r²SCAN+rVV10 put 18 of 19, mostly of small molecules on silicon and metals, lower against the gas than experiments do, and was off by 0.38 eV on average (76% of their mean size, or 3.7 decades in a rate at 250 °C), and rev-vdW-DF2 by 0.30 eV (59%). A second check judged r²SCAN+rVV10's mean errors by pass marks that we fixed beforehand. Its measurements are mostly of small molecules, and its desorptions mostly of weakly bound ones, near 200 K. The 55 free-energy barriers to desorption from metals were 22% off, mostly too high, which passes, but is no better than guessing one value for all (rev-vdW-DF2 was 30% off, mostly too low, and misses). Without Au and Ag r²SCAN+rVV10's error is 32%, which would miss. The 31 on bare oxides and graphite were 18% off, which passes (rev-vdW-DF2 was 29% off, and misses). The 20 prefactors of desorption were 1.5 decades off, mostly too high, which only just passes, but is no better than guessing one value for all. The 16 free-energy barriers to a first reaction on metals were 26% off, mostly too low, which misses (rev-vdW-DF2 was 26% off, mostly too low, and misses). The 14 free-energy barriers to a layer's decomposition on metals were 51% off, mostly too high, which misses, and is no better than guessing one value for all (rev-vdW-DF2 was 50% off, and misses). The worst was four times too high, in a perfect layer that left its fragments no free site, and 3 more layers gave no value. The 10 chances that a precursor reacts at a collision were 4.2 decades off, too high in 8, which misses, and is no better than guessing one value for all (rev-vdW-DF2 was 4.0 decades off, too high in 8, and misses). About half of those references are our estimates from the dose that saturates a face, whereas the calculation is for its best site. The 12 chances that H₂ or CH₄ reacts at a collision with a metal were 1.6 decades off, too high in 12, which passes (rev-vdW-DF2 was 1.0 decades off, too high in 10, and passes). The 43 full layers' densities were 27% off, which misses. On metals the outcome was right for 42 of 43 molecules that react on heating, and 18 of 27 that leave whole, which misses. Another 5 of its slowest cases hadn't ended. No rate was checked for a precursor of Mo, Ru or Hf, on a native oxide, or for any precursor on a layer. Our H-terminated Si(100) is taken to keep all its H, but a dimer's loss of H₂ costs only 2.2 eV on average in r²SCAN+rVV10. So a hot face has some bare dimers, whose reactions are left out, and can outweigh those that are given. The SiOCH slab may not be in its lowest form. ", "definitions": "Energies are electronic ones, in eV, with no zero-point term. A binding energy, a top and a reaction energy count from the surface and the molecule apart, and are negative where they lie lower. A reaction's top is its highest saddle, or what stands in for one, and its products may lie higher still. Its barrier is that top above the whole molecule's bound state, as it's given. No barrier was searched between that state and the gas or a path's start, so the desorption barrier is taken as the binding's size. A reaction's values are those of the site where its path was followed, and its product may lie lower at another. A table of the fastest reaction's rates takes each method's own fastest at each temperature. But on a layer each reaction's way in from the gas was followed too, and gives the top where it's the harder step. A layer's loss counts from the intact layer, with any co-reactant apart. It's that of one of the better-held molecules, so a weaker one may go sooner, and the last ones later. A method that has no value for it is given r²SCAN+rVV10's in the fates. Those and the uptakes are a freshly dosed layer's, before any co-reactant. A star marks what is bound to the surface, and ·H a molecule or ligand that has taken up a hydrogen.", "rates": {"about": "Rates are by transition-state theory, from each named method's energies on r²SCAN+rVV10's structures, with a value for each temperature. The spread is the range of the methods' logarithms. rev-vdW-DF2 and optB88-vdW are close kin, so their agreement shows little. Gases are ideal, with their translation, rigid rotation, symmetry number and spin. Calculated vibrations are r²SCAN+rVV10's harmonic ones, of the whole molecule and of the surface's light atoms that it engages. A small imaginary one counts as real, and any under 50 cm⁻¹ is raised to that. Estimated vibrations come from a rule of ours, which turns a gas's rigid motions into soft vibrations and is fitted to calculated ones, so their prefactors are only typical ones. On 919 calculated states, most of them outside that fit, it misses the free energy's thermal part by 12% on average (about 13-fold in a rate at 280 °C), and by far more with bulky ligands, so it's shifted to match a like calculated state where there is one. For a bulky precursor that is bonded or reacting on an insulator's layer, that shift instead comes from fits of ours to how tightly its structure is held, made on about 4,000 calculated states. With each face left out in turn, they miss those states' thermal part by 5% on average (about threefold in a rate at 250 °C). They're less sure in the most crowded states, and at a top that is no saddle. Every site is taken to cover 0.2 nm², to match the calculated one, to ignore its neighbours and to trap each molecule that strikes it while it's empty. Desorption follows from that by detailed balance. “At once” marks a constant over kT/h, about 10¹³ s⁻¹, where this theory fails and no spread is given. A reaction's rate is how fast an unreacted site is converted for good, if that were its only reaction. A product can fall back until its by-product leaves, or until a further step uses it up, which is assumed to take a second. Only the time that a site spends unreacted is counted, so a rate can exceed that step's. A layer's group that leaves as a molecule counts as lost only once it's in the gas. The rate includes the wait for a molecule, so it can't exceed the collisions, and methods that all reach that limit may still differ on the barrier. Tunnelling, other conformers and a weakly bound molecule's free gliding are left out, so the spread isn't the whole error. These are single steps on an ideal face, and not rates of growth.", "celsius": [150, 250, 350], "pressures_Pa": {"precursor": 10, "inhibitor": 100, "co-reactant": 100}}, "surfaces": {"H-terminated Si": {"is": "Si(100)-(2×1), with one H on each dimer atom", "note": "This is the flat monohydride, whereas a wafer that was last cleaned in HF is rougher and richer in H.", "slab's_band_edges_from_the_vacuum_eV": {"r²SCAN+rVV10": {"highest_filled": -5.24, "lowest_empty": -3.56}, "HSE06-D3(BJ)": {"highest_filled": -5.49, "lowest_empty": -3.37}}}, "SiOCH": {"is": "methylated amorphous SiO₂ (a model of SiOCH), with 2.8 Si–CH₃ and 1.4 OH per nm²", "note": "This is one patch of 1.5 nm² of one glass, whose sites differ from each other and from other patches'. It has strained small rings, and hollows about 5 Å deep. Its methyls are all on top, where a real low-k film also has them inside, and often pores.", "slab's_band_edges_from_the_vacuum_eV": {"r²SCAN+rVV10": {"highest_filled": -7.73, "lowest_empty": -1.43}, "HSE06-D3(BJ)": {"highest_filled": -8.57, "lowest_empty": -1.24}}}}, "precursor_on_the_clean_surfaces": {"SiOCH": {"whole_molecule": {"shortest_distances_Å": {"its C to the face's H": 2.1}, "bader_charge_of_the_bound_molecule_e": 0.03, "binding_energy_eV": {"r²SCAN+rVV10": -0.84, "rev-vdW-DF2": -0.77, "optB88-vdW": -1.1, "HSE06-D3(BJ)": -0.97, "ωB97M-V": -0.9, "spread": "0.33 eV (39%)"}, "vibrations": "calculated", "desorption": {"log10_prefactor_per_second_at_250_C": 17.3, "log10_rate_constant_per_second": {"r²SCAN+rVV10": [8.6, 10.3, 11.4], "rev-vdW-DF2": [9.3, 10.9, 11.9], "optB88-vdW": [5.5, 7.8, 9.3], "HSE06-D3(BJ)": [7.0, 9.0, 10.3], "ωB97M-V": [7.8, 9.6, 10.8], "spread": [3.8, 3.1, 2.6]}}}, "fastest_reaction_by_r²SCAN+rVV10_at_250_C": {"equation": "O–H* + Ru(EtCp)₂ → O–Ru(EtCp)* + EtCpH", "doubts": ["Some of these results are doubtful; see the notes after them."], "sort": "exchange of its EtCp with the face's O–H", "lengths_at_its_top_Å": {"O–H, parting": 1.24, "H–C, forming": 1.35, "Ru–O, forming": 2.17}, "reaction_energy_with_the_by_product_in_the_gas_eV": {"r²SCAN+rVV10": 1.98, "rev-vdW-DF2": 1.89, "optB88-vdW": 1.57, "HSE06-D3(BJ)": 1.96, "ωB97M-V": 2.02, "spread": "0.45 eV (23%)"}, "desorption_barrier_of_the_by_product_eV": {"r²SCAN+rVV10": 1.73, "rev-vdW-DF2": 1.62, "optB88-vdW": 1.71, "HSE06-D3(BJ)": 1.57, "ωB97M-V": 1.57, "spread": "0.16 eV (9%)"}, "vibrations": "calculated", "log10_prefactor_per_second_at_250_C": 12.2, "notes_on_the_results": {"doubts": ["A stretch of its way has no located saddle, and a higher one may lie there."]}}}, "H-terminated Si": "It isn't given here."}, "inhibitor_on_the_clean_surfaces": {"H-terminated Si": {"whole_molecule": {"shortest_distances_Å": {"its H to the face's H": 1.7}, "binding_energy_eV": {"r²SCAN+rVV10": -0.67, "rev-vdW-DF2": -0.65, "optB88-vdW": -0.83, "HSE06-D3(BJ)": -0.8, "ωB97M-V": -0.8, "spread": "0.18 eV (27%)"}, "vibrations": "calculated", "desorption": {"log10_rate_constant_per_second": {"r²SCAN+rVV10": [11.8, "at once", "at once"], "rev-vdW-DF2": [12.0, "at once", "at once"], "optB88-vdW": [9.8, 11.5, 12.6], "HSE06-D3(BJ)": [10.2, 11.8, 12.9], "ωB97M-V": [10.2, 11.8, 12.9], "spread": [2.2, null, null]}}}, "fastest_reaction_by_r²SCAN+rVV10_at_250_C": {"equation": "Si–H* + BuPO₃H₂ → Si–O₂P(OH)Bu* + H₂", "sort": "coupling of its O–H with the face's Si–H, which frees H₂", "lengths_at_its_top_Å": {"Si–H, parting": 1.73, "O–H, parting": 1.16, "H–H, forming": 1.07, "O–Si, forming": 1.77}, "reaction_energy_with_the_by_product_in_the_gas_eV": {"r²SCAN+rVV10": -1.0, "rev-vdW-DF2": -0.99, "optB88-vdW": -1.19, "HSE06-D3(BJ)": -1.0, "ωB97M-V": -1.03, "spread": "0.20 eV (20%)"}, "the_same_with_the_product_settled_to_a_lower_form_which_the_rates_do_not_use_eV": {"r²SCAN+rVV10": -1.17, "rev-vdW-DF2": -1.15, "optB88-vdW": -1.36, "HSE06-D3(BJ)": -1.19, "ωB97M-V": -1.26, "spread": "0.21 eV (18%)"}, "desorption_barrier_of_the_by_product_eV": {"r²SCAN+rVV10": 0.06, "rev-vdW-DF2": 0.07, "optB88-vdW": 0.08, "HSE06-D3(BJ)": 0.08, "ωB97M-V": 0.07, "spread": "0.02 eV"}, "vibrations": "calculated", "log10_prefactor_per_second_at_250_C": 11.7}, "other_reactions": [{"equation": "BuPO₃H₂ → O₂P(OH)Bu* + H*, by O–H scission, opening one of the face's Si–Si bonds", "doubts": ["Some of these results are doubtful; see the notes after them."], "notes_on_the_results": {"doubts": ["Another proposed path, which might be lower, came to nothing in DFT."]}}]}, "SiOCH": {"whole_molecule": {"shortest_distances_Å": {"its O to the face's H": 1.67, "its H to the face's O": 1.85}, "bader_charge_of_the_bound_molecule_e": 0.0, "binding_energy_eV": {"r²SCAN+rVV10": -1.29, "rev-vdW-DF2": -1.19, "optB88-vdW": -1.42, "HSE06-D3(BJ)": -1.35, "ωB97M-V": -1.29, "spread": "0.23 eV (18%)"}, "vibrations": "calculated", "desorption": {"log10_prefactor_per_second_at_250_C": 19.5, "log10_rate_constant_per_second": {"r²SCAN+rVV10": [5.1, 7.9, 9.7], "rev-vdW-DF2": [6.4, 8.9, 10.6], "optB88-vdW": [3.6, 6.6, 8.7], "HSE06-D3(BJ)": [4.4, 7.3, 9.3], "ωB97M-V": [5.1, 7.9, 9.7], "spread": [2.8, 2.3, 1.9]}}}, "fastest_reaction_by_r²SCAN+rVV10_at_250_C": {"equation": "OH* + BuPO₃H₂ → O₂P(OH)Bu* + H₂O", "sort": "condensation of its O–H with the face's O–H group", "lengths_at_its_top_Å": {"O–H, parting": 1.62, "Si–O, parting": 2.16, "H–O, forming": 1.0, "Si–O, forming": 1.68}, "reaction_energy_with_the_by_product_in_the_gas_eV": {"r²SCAN+rVV10": -0.32, "rev-vdW-DF2": -0.29, "optB88-vdW": -0.45, "HSE06-D3(BJ)": -0.42, "ωB97M-V": -0.37, "spread": "0.16 eV (50%)"}, "the_same_with_the_product_settled_to_a_lower_form_which_the_rates_do_not_use_eV": {"r²SCAN+rVV10": -0.58, "rev-vdW-DF2": -0.48, "optB88-vdW": -0.74, "HSE06-D3(BJ)": -0.67, "ωB97M-V": -0.69, "spread": "0.26 eV (45%)"}, "desorption_barrier_of_the_by_product_eV": {"r²SCAN+rVV10": 0.53, "rev-vdW-DF2": 0.46, "optB88-vdW": 0.53, "HSE06-D3(BJ)": 0.48, "ωB97M-V": 0.5, "spread": "0.07 eV (13%)"}, "vibrations": "calculated", "log10_prefactor_per_second_at_250_C": 11.7}, "other_reactions": [{"equation": "BuPO₃H₂ → O₂P(OH)Bu* + H*, by O–H scission, opening one of the face's Si–O bonds", "notes_on_the_results": {"doubts": ["At 250 °C its product mostly falls back.", "A path with a saddle 0.29 eV lower was passed over, for its poorer product or its other stages."]}}]}}, "inhibitor_layers": {"H-terminated Si": {"form": "a layer of PC₄H₁₀O₃ from BuPO₃H₂, held by O–Si bonds, in place of some of the face's H (BuPO₃H₂ + H* → PC₄H₁₀O₃* + H₂)", "molecules_in_the_cell": 6, "molecules_per_nm2": 5.1, "height_Å": 8.5, "bonds_to_the_face": {"O–Si": {"for_each_molecule": 1.0, "mean_Å": 1.68}}, "share_of_the_face_hidden_from_above": 1.0, "widest_opening_from_above_Å": 0.1, "widest_opening_with_one_missing_Å": 1.3, "energy_of_adding_the_first_eV": {"r²SCAN+rVV10": -1.17, "rev-vdW-DF2": -1.15, "optB88-vdW": -1.36, "HSE06-D3(BJ)": -1.19, "ωB97M-V": -1.27, "spread": "0.21 eV (18%)"}, "loss_by_H₂": {"equation": "C₄H₁₀O₃P* + H₂ → BuPO₃H₂ + H*", "doubts": ["An estimate of a top's vibrations is raised by 0.15 eV at 500 K, which is the median excess of the calculated ones in like losses.", "Some of these results are doubtful; see the notes after them."], "reaction_energy_with_the_by_product_in_the_gas_eV": {"r²SCAN+rVV10": 1.71, "rev-vdW-DF2": 1.44, "optB88-vdW": 1.76, "HSE06-D3(BJ)": 1.61, "ωB97M-V": 1.67, "spread": "0.32 eV (19%)"}, "vibrations": "calculated and estimated", "log10_rate_per_molecule_per_second": {"r²SCAN+rVV10": [-28.5, -22.4, -18.3], "rev-vdW-DF2": [-27.6, -21.7, -17.6], "optB88-vdW": [-28.1, -22.1, -18.0], "HSE06-D3(BJ)": [-29.3, -23.1, -18.8], "ωB97M-V": [-30.5, -24.1, -19.6], "spread": [2.9, 2.4, 2.0]}, "notes_on_the_results": {"doubts": ["A constrained structure stands in for its transition state, so its rate is rough."]}}, "notes_on_the_results": {"doubts": ["By r²SCAN+rVV10 this form wouldn't be taken up in 100 s at 100 Pa and then stay for a second, between 100 and 300 °C, so the layer may not form."]}}, "SiOCH": {"form": "a layer of PC₄H₁₀O₃ from BuPO₃H₂, held by O–Si bonds, in place of some of the face's OH (BuPO₃H₂ + OH* → PC₄H₁₀O₃* + H₂O)", "doubts": ["Some of these results are doubtful; see the notes after them."], "molecules_in_the_cell": 1, "molecules_per_nm2": 0.7, "height_Å": 2.3, "bonds_to_the_face": {"O–Si": {"for_each_molecule": 1.0, "mean_Å": 1.64}}, "share_of_the_face_hidden_from_above": 0.27, "widest_opening_from_above_Å": 8.3, "face's_protons_left_in_the_cell": {"O–H": 1}, "energy_of_adding_the_first_eV": {"r²SCAN+rVV10": -0.58, "rev-vdW-DF2": -0.48, "optB88-vdW": -0.73, "HSE06-D3(BJ)": -0.67, "ωB97M-V": -0.69, "spread": "0.25 eV (43%)"}, "loss_by_H₂": {"equation": "C₄H₁₀O₃P* + H₂ → BuPO₃H₂ + H*", "reaction_energy_with_the_by_product_in_the_gas_eV": {"r²SCAN+rVV10": 1.68, "rev-vdW-DF2": 1.48, "optB88-vdW": 1.78, "HSE06-D3(BJ)": 1.64, "ωB97M-V": 1.73, "spread": "0.30 eV (18%)"}, "vibrations": "calculated", "log10_rate_per_molecule_per_second": {"r²SCAN+rVV10": [-16.1, -12.4, -9.9], "rev-vdW-DF2": [-15.3, -11.8, -9.4], "optB88-vdW": [-17.2, -13.3, -10.7], "HSE06-D3(BJ)": [-16.0, -12.4, -9.9], "ωB97M-V": [-18.9, -14.7, -11.9], "spread": [3.6, 2.9, 2.5]}}, "notes_on_the_results": {"doubts": ["The layer that we call full hides 27% of the face, not counting the face's own groups, and has an opening 8.3 Å wide. Molecules in another form might fill that."]}}}, "precursor_on_a_full_layer": {"H-terminated Si": {"note": "These take the layer as given, though r²SCAN+rVV10 doesn't show it to stay at 150 or 250 or 350 °C.", "whole_molecule": {"shortest_distances_Å": {"its Ru to an inhibitor's H": 3.18}, "height_of_its_Ru_above_the_undisturbed_layer's_highest_heavy_atom_Å": 3.1, "binding_energy_eV": {"r²SCAN+rVV10": -0.61, "rev-vdW-DF2": -0.55, "optB88-vdW": -0.84, "HSE06-D3(BJ)": -0.61, "spread": "0.29 eV (48%)"}, "vibrations": "estimated", "desorption": {"log10_rate_constant_per_second": {"r²SCAN+rVV10": [12.2, "at once", "at once"], "rev-vdW-DF2": ["at once", "at once", "at once"], "optB88-vdW": [9.6, 11.2, 12.3], "HSE06-D3(BJ)": [12.3, "at once", "at once"]}}}}}, "precursor_on_a_layer_with_one_molecule_missing": {"H-terminated Si": {"note": "These take the layer as given, though r²SCAN+rVV10 doesn't show it to stay at 150 or 250 or 350 °C.", "whole_molecule": {"shortest_distances_Å": {"its H to an inhibitor's H": 2.15}, "height_of_its_Ru_above_the_undisturbed_layer's_highest_heavy_atom_Å": 1.3, "binding_energy_eV": {"r²SCAN+rVV10": -0.77, "rev-vdW-DF2": -0.67, "optB88-vdW": -1.02, "HSE06-D3(BJ)": -0.75, "spread": "0.35 eV (45%)"}, "vibrations": "estimated", "desorption": {"log10_prefactor_per_second_at_250_C": 18.2, "log10_rate_constant_per_second": {"r²SCAN+rVV10": [10.5, 12.0, 13.0], "rev-vdW-DF2": [11.6, 12.9, "at once"], "optB88-vdW": [7.5, 9.6, 10.9], "HSE06-D3(BJ)": [10.7, 12.1, 13.1], "spread": [4.1, 3.3, null]}}}, "fastest_reaction_by_r²SCAN+rVV10_at_250_C": {"equation": "[C₄H₉O₃P]H* + Ru(EtCp)₂ → [C₄H₉O₃P]Ru(EtCp)* + EtCpH, where the inhibitor's group is in square brackets", "doubts": ["Its way in between the inhibitors wasn't followed all the way from the gas, and may have a higher point."], "sort": "an attack at the inhibitor's own O–H, with the precursor bonding to that group's free O", "lengths_at_its_top_Å": {"O–H, parting": 1.41, "H–C, forming": 1.52, "Ru–O, forming": 2.19}, "reaction_energy_with_the_by_product_in_the_gas_eV": {"r²SCAN+rVV10": 2.9, "rev-vdW-DF2": 2.96, "optB88-vdW": 2.59, "HSE06-D3(BJ)": 3.04, "spread": "0.45 eV (16%)"}, "desorption_barrier_of_the_by_product_eV": {"r²SCAN+rVV10": 1.16, "rev-vdW-DF2": 1.04, "optB88-vdW": 1.23, "HSE06-D3(BJ)": 0.92, "spread": "0.31 eV (27%)"}, "vibrations": "estimated", "log10_prefactor_per_second_at_250_C": 11.8}}, "SiOCH": "The cell holds one molecule, so this is the clean surface."}, "comparison": {"about": "These are calculated steps on ideal slabs, and no forecast of whether or where a film grows, even where the methods agree. A rule that we built on such steps called 22 of 50 published cases of selective deposition rightly (44%), where always saying “no selectivity” gets 25. What follows comes from the same states as the rates above. The precursor's uptake is how often an empty site gains it for at least a second. Where the bound molecule stays that long, every collision is assumed to count, less any that a calculated saddle before that state turns back. Otherwise it's the collisions times the chance of its likeliest reaction that leaves its central atom there. It has a range where a product can fall back or carry that atom off, or where the whole molecule, if it ignored its neighbours, would fill most sites but leaves within a second, as the further step that uses that state up takes a second or no time. Where r²SCAN+rVV10 has a by-product leave within that second, its calculated exit is the further step, and gives no range. By our own criterion the inhibitor stays where a lone molecule takes the layer's form within 100 s at 100 Pa, and then can't return to the gas within a second. A form that loses an H to a metal, or an acidic one to a bare metallic nitride's N or a metal's adsorbed O (whose hop to the metal is assumed), stays instead unless it's over 0.2 eV uphill in free energy, with that H adsorbed or gone as H₂ at 0.1 Pa, and always where we lack the H's energy. The layer is then taken to be complete, unless heat removes one of its molecules, or takes one over the top of a scission on a metal (other than a β hydrogen's), within a second, which may only thin it, and the precursor then has no rate. Nor has it where a form that wouldn't last crosses such a top, or loses one of two fragments other than H, sooner than it returns to the gas. Otherwise, where no form stays the surface is taken to be clean, though a few molecules may still break there, and where only another form does, whose layer wasn't calculated, the precursor has no rate. A layer is full by our own cut-off on what a further molecule gains, and a missing molecule's site is as it was before the inhibitor came. Further bonds, cross-links and reactions of a molecule's leftover ligands are left out, and only a few sorts of loss were searched. A form that has given off a by-product is assumed not to return, though on a hydroxylated oxide it might, by taking a neighbouring OH's proton.", "the_inhibitor's_fate": {"H-terminated Si": {"note": "These leave out its decomposition, which has no calculated rate.", "r²SCAN+rVV10": ["reacts too slowly to stay", "reacts too slowly to stay", "reacts too slowly to stay"], "rev-vdW-DF2": ["reacts too slowly to stay", "reacts too slowly to stay", "reacts too slowly to stay"], "optB88-vdW": ["stays", "stays", "stays"], "HSE06-D3(BJ)": ["reacts too slowly to stay", "reacts too slowly to stay", "reacts too slowly to stay"], "ωB97M-V": ["reacts too slowly to stay", "reacts too slowly to stay", "reacts too slowly to stay"]}, "SiOCH": {"note": "These leave out its decomposition, which has no calculated rate.", "r²SCAN+rVV10": ["stays", "stays", "stays"], "rev-vdW-DF2": ["stays", "stays", "stays"], "optB88-vdW": ["stays", "stays", "stays"], "HSE06-D3(BJ)": ["stays", "stays", "stays"], "ωB97M-V": ["stays", "stays", "stays"]}}, "at_250_C": {"the inhibitor": "By r²SCAN+rVV10, on H-terminated Si the inhibitor reacts too slowly to stay, and on SiOCH it stays. On H-terminated Si the inhibitor would react in about 10^2.8 s, so a longer dose or a slightly lower barrier would leave some of it. On SiOCH the layer that we call full hides only 27% of the face, not counting any groups of the face's own. On SiOCH no rate is given for the layer's loss by heat. By optB88-vdW, on H-terminated Si it stays."}}, "run_times": {"about": "Measured hours of all the calculations that this pair draws on, most of which other records share. A card is a GPU.", "programs": ["dft", "dft", "PET-MAD-S 1.6.0", "dft-python", "simple-dftd3 1.7"], "r²SCAN+rVV10": {"core_hours": 566.42, "card_hours": 0.04}, "rev-vdW-DF2": {"core_hours": 50.66}, "optB88-vdW": {"core_hours": 42.24}, "HSE06-D3(BJ)": {"core_hours": 120.43, "card_hours": 0.2}, "ωB97M-V": {"core_hours": 211.49, "card_hours": 0.44}, "searches, and other runs": {"core_hours": 489.37, "card_hours": 0.24}}}